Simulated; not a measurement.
{"formula": "Na2AgCuBr6", "space_group": "P1", "property": "relaxed structure and formation energy", "method": {"name": "r²SCAN+rVV10", "program": "dft", "known_error": "On compounds with a large volume per atom in our tests, it missed measured formation enthalpies by 0.06 eV per atom and volumes by 1.7% on average. Its competing phases and elements may have used any of our builds. Put on one zero, their energies agreed within 0.13 meV per atom in nine of ten, but about one magnetic run in fifty ended in another state."}, "notes": ["A learned potential took the relaxation's first steps, and DFT finished it. No distortion of lower symmetry was looked for, except any that an order of spins or orbitals brings, so the crystal may be unstable against one.", "The hull is built from a list of measured and predicted phases of these elements, in the same method. Most of those were relaxed by a learned potential and then loosely by DFT, which in a few left the potential's cell as it was.", "In our tests the cohesive energies of 22 transition metals missed by 0.4 eV per atom on average, and a compound carries its elements' errors in proportion.", "The states at the Fermi level are averaged over about 0.1 eV.", "A label such as Na1 counts that element's sites, in the structure's order.", "The formation energy is relative to bcc Na, fcc Ag, fcc Cu and solid Br₂.", "Our list of phases has no other structure of this formula, so none was compared.", "r²SCAN binds monovalent Cu in halides too weakly against divalent Cu and the metal, by 0.3 to 0.5 eV for each Cu atom in our tests against measurement. So it makes the real CuCl, CuBr and CuI unstable, and halides with less Cu too stable.", "Without a U, r²SCAN+rVV10 can turn an insulating oxide or halide with moments into a metal.", "r²SCAN+rVV10 can give a metal moments that are too large, or that the real one lacks, and can choose the wrong order."], "values": {"formation_energy_eV_per_atom": -0.892, "energy_above_hull_meV_per_atom": 47, "cohesive_energy_eV_per_atom": 2.74, "band_gap_eV": 0.0, "states_at_fermi_level_per_eV_per_atom": 0.2, "unenhanced_sommerfeld_coefficient_mJ_per_K2_per_mol_of_atoms": 0.47, "density_g_per_cm3": 4.4, "volume_Å3_per_atom": 26.27, "magnetic_order": "antiferromagnetic", "kind_of_order_is_decided_in_this_method": true, "net_moment_μB_per_formula_unit": 0.0, "dimensions_of_bonding": 3, "is_polar": true, "nearest_neighbours_Å": {"Cu–Br": 2.41, "Ag–Br": 2.57, "Na–Br": 2.86}, "neighbours": {"Na1 and Na2": "6 Br at 2.86 to 3.17 Å [NaBr₆ octahedron, uneven bonds, angles 69 to 112°]", "Ag": "6 Br at 2.57 to 2.93 Å [AgBr₆ octahedron, uneven bonds, angles 87 to 95°]", "Cu": "6 Br (4 at 2.41 to 2.46 and 2 at 2.87 to 2.89 Å) [CuBr₆ octahedron, uneven bonds]", "Br1, Br2, Br3 and Br4": "1 Cu at 2.41 to 2.46 Å, 1 Ag at 2.73 to 2.93 Å and 2 Na at 2.92 to 3.17 Å", "Br5 and Br6": "1 Ag at 2.57 to 2.58 Å, 2 Na at 2.86 to 2.98 Å and 1 Cu at 2.87 to 2.89 Å"}, "shortest_distances_of_other_pairs_Å": {"Na–Ag": 3.66, "Na–Cu": 3.68}, "lowest_mixture_of_other_formulas": [{"formula": "NaBr", "space_group": "Fm-3m", "share_of_atoms": 0.4, "formation_energy_eV_per_atom": -1.8, "structure_is_from": "the Materials Project"}, {"formula": "CuBr2", "space_group": "C2/m", "share_of_atoms": 0.3, "formation_energy_eV_per_atom": -0.422, "structure_is_from": "the Materials Project"}, {"formula": "Ag3Br4", "space_group": "C2/m", "share_of_atoms": 0.233, "formation_energy_eV_per_atom": -0.397, "structure_is_by_analogy": true}, {"formula": "Br2", "share_of_atoms": 0.067}], "energy_above_that_mixture_meV_per_atom": 47}, "structure": {"cell": {"a": 6.916, "b": 7.026, "c": 7.195, "alpha": 88.69, "beta": 61.21, "gamma": 62.53}, "sites": [["Na", "1a", 0, 0, 0], ["Na", "1a", 0.0148, 0.4952, 0.5083], ["Ag", "1a", 0.4098, 0.7989, 0.401], ["Cu", "1a", 0.4081, 0.3023, 0.9052], ["Br", "1a", 0.289, 0.0744, 0.1513], ["Br", "1a", 0.3003, 0.1774, 0.6793], ["Br", "1a", 0.5074, 0.5466, 0.6765], ["Br", "1a", 0.5233, 0.4197, 0.1294], ["Br", "1a", 0.8905, 0.6682, 0.1742], ["Br", "1a", 0.9276, 0.9283, 0.641]], "relaxed_in": "r²SCAN+rVV10", "before_relaxation": {"source": "a calculated one from the Alexandria database", "space_group": "P1", "cell": {"a": 7.058, "b": 7.257, "c": 7.346, "alpha": 86.52, "beta": 61.64, "gamma": 63.96}, "sites": [["Na", "1a", 0, 0, 0], ["Na", "1a", 0.0353, 0.4879, 0.5035], ["Ag", "1a", 0.4248, 0.7937, 0.4041], ["Cu", "1a", 0.4134, 0.3, 0.9116], ["Br", "1a", 0.29, 0.0781, 0.1609], ["Br", "1a", 0.305, 0.1813, 0.6965], ["Br", "1a", 0.5195, 0.5366, 0.6784], ["Br", "1a", 0.5411, 0.4042, 0.1167], ["Br", "1a", 0.8838, 0.6746, 0.1909], ["Br", "1a", 0.9676, 0.903, 0.6284]]}}, "notes_on_the_results": {"notes": ["Through its 6 Br, Na1 shares a face with 1 Ag, edges with 3 Cu, and corners with 6 Na (Na–Br–Na 113 to 120°) and 3 Ag. Through its 6 Br, Na2 shares a face with 1 Cu, edges with 3 Ag, and corners with 6 Na (Na–Br–Na 113 to 120°) and 3 Cu. Through its 6 Br, Ag shares a face with 1 Na, edges with 3 Na, and corners with 3 Na and 6 Cu. Through its 6 Br, Cu shares a face with 1 Na, edges with 3 Na, and corners with 3 Na and 6 Ag.", "It has no gap, as the valence and conduction bands overlap, by at least 0.33 eV."]}, "run_times": {"relaxation_and_ground_state": ["The learned potential PET-MAD, first guess at the structure, which DFT may not use (10 atoms): 14 s on 4 vCPUs (AMD EPYC).", "r²SCAN+rVV10 single point, 25 runs: from 10 s (10 atoms, 80 k-points, light settings) to 2.6 min (20 atoms, 196 k-points, spin-polarised) on 16 vCPUs, summing to 13 min.", "r²SCAN+rVV10 relaxation (10 atoms, 150 k-points, spin-polarised, 6 steps): 94 s on 16 vCPUs (Intel Xeon).", "r²SCAN+rVV10 single point with band energies, 3 runs (20 atoms, 196 k-points, spin-polarised): from 1.7 min (bands at 15 k-points) to 3.1 min (bands at 52 k-points) on 16 vCPUs, summing to 6.8 min.", "Together these used 5.8 vCPU-hours."]}}